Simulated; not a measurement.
{"formula": "Ce2GdPt3Pb3", "space_group": "Amm2", "property": "electric field gradients and quadrupole couplings", "method": {"name": "r²SCAN", "program": "dft", "known_error": "These runs use the DFT code's usual PAW data, as the ground state did."}, "notes": ["The gradients are for atoms at rest. Vzz is the tensor's principal value of largest size. A coupling is the size of eQVzz/h, for the isotope's tabulated quadrupole moment Q (Stone, IAEA, INDC(NDS)-0833, 2021). A site's number counts its element's sites in the structure's order.", "Spin–orbit coupling is left out, which can move the gradients at and beside Ce, Gd, Pt and Pb. In our tests it moved some heavy elements' by next to nothing, and Bi's in Bi₂Se₃ by over half.", "The gradient at Gd is less sure than the known error says: in our tests on three metals, Gd's was 0.4 to 1.6 times the measured one.", "The gradients are those of the magnetic state, whose order, uneven filling of the orbitals or slight distortion can give a site a gradient or an asymmetry that the structure's symmetry forbids. Where it makes a site's atoms differ, the largest is given. An NQR line leaves out the hyperfine field of that order, which would split it.", "The remaining notes are on the crystal's structure and ground state.", "r²SCAN leaves the 4f electron of trivalent Ce at the Fermi level, which can make an insulator a metal. A partly filled 4f shell has several states in r²SCAN, and a calculation can end in one that is up to 0.1 eV per atom above the lowest.", "r²SCAN can give a metal moments that are too large, or that the real one lacks, and can choose the wrong order."], "caution": "Some of these results are doubtful; see the notes after them.", "structure": {"cell": {"a": 4.141, "b": 13.409, "c": 7.753}, "sites": [["Ce", "4d", 0, 0.2048, 0], ["Gd", "2a", 0, 0, 0.3884], ["Pt", "2a", 0, 0, 0.7909], ["Pt", "4e", 0.5, 0.1647, 0.2951], ["Pb", "2b", 0.5, 0, 0.0529], ["Pb", "4e", 0.5, 0.128, 0.665]], "relaxed_in": "r²SCAN", "starting_structure": "a calculated one from the Open Quantum Materials Database"}, "values": {"sites": {"Ce": {"Vzz_1e21_V_per_m2": null}, "Gd": {"Vzz_1e21_V_per_m2": 4.45, "asymmetry": 0.51, "isotope": "155Gd", "quadrupole_coupling_size_MHz": 137, "highest_NQR_line_MHz": 71.2}, "Pt1": {"Vzz_1e21_V_per_m2": 2.46, "asymmetry": 0.49, "Vzz_axis": "along a"}, "Pt2": {"Vzz_1e21_V_per_m2": 29.7, "asymmetry": 0.04, "Vzz_axis": "along a"}, "Pb1": {"Vzz_1e21_V_per_m2": 20.5, "asymmetry": 0.33}, "Pb2": {"Vzz_1e21_V_per_m2": 17.7, "asymmetry": 0.2}}}, "ground_state": {"method": "r²SCAN", "program": "dft", "energy_above_hull_meV_per_atom": 4, "magnetic_order": "ferromagnetic", "kind_of_order_is_decided_in_this_method": false}, "notes_on_the_results": {"notes": ["In 10²¹ V/m², Vzz comes out as +3.94 (asymmetry 0.23) at Ce. That isn't given as a value, since the f shell may be partly filled, and this calculation can't be relied on for which of its orbitals are filled.", "The gradient at Pt1 and Pt2 is what is left of large parts that cancel.", "At Gd, Pb1 and Pb2, a coarser mesh of k-points may change the gradient by up to a quarter, or by 0.04 × 10²¹ V/m² where it is small.", "We haven't compared a gradient at Pt1, Pt2, Pb1 and Pb2 with measurement, so the known error doesn't cover it.", "The remaining notes are on the crystal's structure and ground state.", "The magnetic order is undecided, since the lowest states are too close to rank with confidence.", "We don't give the band gap with spin–orbit coupling, which is in doubt."]}, "run_times": {"this_property": ["r²SCAN single point with electric field gradients (9 atoms, 1,920 k-points, spin-polarised): 7.7 min on 16 vCPUs (Intel Xeon).", "r²SCAN single point with electric field gradients on a coarser k-mesh as a check (9 atoms, 864 k-points, spin-polarised): 2.3 min on 16 vCPUs (Intel Xeon).", "Together these used 2.6 vCPU-hours."]}}